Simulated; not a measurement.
{"formula": "YbBeH4", "space_group": "C2/c", "property": "relaxed structure and formation energy", "method": {"name": "r²SCAN", "program": "dft", "known_error": "On compounds other than oxides and halides in our tests, it missed measured formation enthalpies by 0.06 eV per atom and volumes by 1.6% on average. Its competing phases and elements may have used any of our builds. Put on one zero, their energies agreed within 0.13 meV per atom in nine of ten, but about one magnetic run in fifty ended in another state."}, "notes": ["A learned potential took the relaxation's first steps, and DFT finished it. No distortion of lower symmetry was looked for, except any that an order of spins or orbitals brings, so the crystal may be unstable against one.", "The hull is built from a list of measured and predicted phases of these elements, in the same method. Most of those were relaxed by a learned potential and then loosely by DFT, which in a few left the potential's cell as it was.", "The formation energy leaves out zero-point energy, which matters with so much hydrogen.", "A label such as H1 counts that element's sites, in the structure's order.", "The formation energy is relative to fcc Yb, hcp Be and H₂ molecules.", "Our list of phases has no other structure of this formula, so none was compared.", "r²SCAN binds trivalent Yb too weakly, by about 0.6 eV for each Yb atom beyond its usual error, and divalent YbCl₂ by 0.4, in our tests against measurement."], "caution": "Some of these results are doubtful; see the notes after them.", "structure": {"cell": {"a": 4.092, "b": 11.081, "c": 4.744, "beta": 98.64}, "sites": [["Yb", "4e", 0, 0.133, 0.25], ["Be", "4e", 0, 0.3965, 0.25], ["H", "8f", 0.0297, 0.3167, 0.0098], ["H", "8f", 0.22, 0.0363, 0.6397]], "relaxed_in": "r²SCAN", "before_relaxation": {"source": "a guess, made by putting other elements into another crystal's structure, and relaxing or resizing it with learned potentials", "space_group": "C2/c", "cell": {"a": 4.13, "b": 10.943, "c": 4.691, "beta": 99.13}, "sites": [["Yb", "4e", 0, 0.1337, 0.25], ["Be", "4e", 0, 0.3979, 0.25], ["H", "8f", 0.0259, 0.3167, 0.0067], ["H", "8f", 0.2184, 0.0353, 0.6392]]}}, "values": {"formation_energy_eV_per_atom": -0.454, "energy_above_hull_meV_per_atom": 0, "cohesive_energy_eV_per_atom": 2.98, "band_gap_eV": 0.0, "states_at_fermi_level_per_eV_per_atom": 0.1, "unenhanced_sommerfeld_coefficient_mJ_per_K2_per_mol_of_atoms": 0.23, "density_g_per_cm3": 5.81, "volume_Å3_per_atom": 8.86, "magnetic_order": "none", "formation_energy_with_spin_orbit_eV_per_atom": -0.448, "band_gap_with_spin_orbit_eV": 0.0, "states_at_fermi_level_with_spin_orbit_per_eV_per_atom": null, "dimensions_of_bonding": 3, "is_polar": false, "nearest_neighbours_Å": {"Be–H": 1.4, "Yb–H": 2.18}, "neighbours": {"Yb": "10 H at 2.18 to 2.50 Å", "Be": "4 H (2 at 1.40 and 2 at 1.46 Å) [BeH₄ tetrahedron, angles 101 to 117°]", "H1": "1 Be at 1.46 Å and 3 Yb (1 at 2.35, 1 at 2.39 and 1 at 2.50 Å)", "H2": "1 Be at 1.40 Å and 2 Yb at 2.18 and 2.21 Å"}, "shortest_distances_of_other_pairs_Å": {"Yb–Be": 2.91, "Be–Be": 3.3, "Yb–Yb": 3.78}, "lowest_mixture_of_other_formulas": [{"formula": "Yb2H5", "space_group": "I4_1/amd", "share_of_atoms": 0.573, "formation_energy_eV_per_atom": -0.674, "structure_is_by_analogy": true}, {"formula": "BeH2", "space_group": "Ibam", "share_of_atoms": 0.386, "formation_energy_eV_per_atom": -0.09, "structure_is_from": "the Materials Project"}, {"formula": "YbBe13", "space_group": "Fm-3c", "share_of_atoms": 0.041, "formation_energy_eV_per_atom": -0.163, "structure_is_from": "the Materials Project"}], "energy_above_that_mixture_meV_per_atom": -27}, "notes_on_the_results": {"notes": ["The values with spin–orbit coupling rest on a further run, with no atom moved. All the others leave it out. The states vary steeply with energy near the Fermi level, so their average can be far from the density at that level itself.", "The states at the Fermi level are averaged over about 0.1 eV. Its bands overlap so little that this average may be what gives it most of them, so they and the Sommerfeld coefficient are only rough.", "Through its 10 H, Yb shares edges with 8 Yb and 3 Be, and corners with 4 Be. Through its 4 H, Be shares edges with 3 Yb, and corners with 4 Yb.", "The relaxed crystal is itself among the listed phases, one built by analogy with a form of SrNiH₄.", "No moments survive from a start with parallel spins.", "It has no gap, as the valence and conduction bands overlap, by at least 0.08 eV. r²SCAN puts ytterbium's filled 4f states too high, which often closes a gap. In that functional the crystal's electrons nearly fill whole bands, so the real one may well be a semiconductor.", "With spin–orbit coupling it has no gap, as the valence and conduction bands overlap by at least 0.06 eV. Without it there is none, as they overlap by at least 0.08 eV. The two overlaps come from different k-points, so a change in them needn't all be the coupling's."]}, "run_times": {"relaxation_and_ground_state": ["The learned potential PET-MAD, first guess at the structure, which DFT may not use (12 atoms): 13 s on 4 vCPUs (AMD EPYC).", "r²SCAN single point, 2 runs (12 atoms): 11 s (320 k-points, light settings) and 22 s (80 k-points, spin-polarised) on 4 vCPUs (Intel Xeon).", "r²SCAN single point, 2 runs (12 atoms): 5 s (320 k-points, spin-polarised, light settings) and 10 s (864 k-points) on 16 vCPUs.", "r²SCAN relaxation (12 atoms, 384 k-points, 7 steps): 8 s on 16 vCPUs (AMD EPYC).", "r²SCAN single point with band energies, 5 runs (12 atoms, 450 k-points): from 3 s (bands at 20 k-points) to 10 s (bands at 1,043 k-points) on 16 vCPUs, summing to 32 s.", "r²SCAN single point with density of states (12 atoms, 240 k-points, 1,920-point k-mesh for the density of states): 12 s on 16 vCPUs (Intel Xeon).", "r²SCAN+SOC single point with density of states (12 atoms, 240 k-points, 1,920-point k-mesh for the density of states): 13 s on 16 vCPUs (AMD EPYC).", "r²SCAN+SOC single point with band energies (12 atoms, 240 k-points, bands at 14 k-points): 16 s on 16 vCPUs (Intel Xeon).", "Together these used 29 vCPU-minutes."]}}